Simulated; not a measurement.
{"title": "The resistivity that dilute N adds to NiSi2", "method": "Plane-wave PAW DFT in our DFT code, at 570 eV with a Fermi–Dirac smearing of 0.1 eV. In a small cell of 81 sites, r²SCAN relaxed each defect from one or more shaken starts with no symmetry, and the lowest end was searched for lower electronic and magnetic states in each functional but LAK, which is run without spin, and only where r²SCAN finds no moment. A moment that gains under 0.01 eV is dropped. That form, and up to two within 0.2 eV of it, were then relaxed with their symmetry held in a large cell of 192 sites at the crystal's own lattice, which chose between them. The resistivity is that of a lone defect in the infinite metal, to all orders in the large cell's self-consistent potential (on 3×3×3 k-points), and is averaged over its equivalent sites and orientations. One at.% is one defect for each 100 of the crystal's atoms. At the Si site, a separate search in that small cell began with the guest in holes beside the empty site, or in the place of an unlike neighbour that had moved onto it. A few of its lowest new ends were further starts, and were ranked in the large cell too. One is taken if it's lower by about 0.02 eV or more. At the Si site, a lower form of another sort, with the guest well off that site or a host atom off its own, is given separately, as a pair. Its gain is from the final runs, while the energies of the next lowest ends are the relaxations', so the two can differ. PBEsol, RPBE and LAK take the same structure, scaled to their own volume of the crystal. It's the cold, dilute limit, with no phonons, clusters or Kondo effect, and with no spin–orbit coupling unless that is named.", "our tests": "In our r²SCAN tests on about ten symmetric defects in six good metals, a denser mesh or a smearing of 0.04 eV changed the resistivity by at most 2%, and a cell of half the size by at most 4% (or 5% for one very weak scatterer). On 28 impurities' places, about twice as many fresh starts of the same kinds found nothing lower by more than about 0.01 eV, but other kinds of start often did. The functionals' spread is no bound on the error. Every guest between the sites also had a separate search, which began with it in a host atom's place. That found a lower form for about one in twelve, all in compounds, and their records give that form or tell of it. About half of all the guests between the sites also had a wider search in VASP, which led to a form lower than ours for about 4% of them, so some of the rest probably have one too. Where H, B, C, N, O, F, P, S, Cl or Ar stands for a host atom, it was also searched from farther off that site. That found a lower form or pair at about one site in five, as their records say. Other guests had that search only in a few roomy hosts. About 600 of the searched sites also had a wider search in VASP, which led to a still lower form or pair at about 4% of them, so some of the rest probably have one too.", "lab check": "This method passed its lab check on elemental metals. The main method differed from the measured residual resistivities of 67 solutes and vacancies, in 12 elemental metals, by 30% on average, where our limit for passing is 35%. The 6 vacancies were off by a factor of 1.6 on average (5 too high), and the 12 solutes in cobalt by a factor of 1.6 on average (11 too low). The worst was a magnetic solute, too low by a factor of 4.9 in r²SCAN, but within a quarter in three other functionals. The main method differed from 6 less certain values, among them Ru's only two, by a factor of 2.3 on average. We found no measurement for Rh, Ir or a compound.", "host": {"formula": "NiSi2", "structure": "fluorite", "space group": "Fm-3m (225)", "a, b and c in r²SCAN, Å": [5.386, 5.386, 5.386], "note": "By our own energies silicon separates from this compound before it reaches its exact composition. Even beside silicon, Ni would occupy more than 2% of the Si sites at 400 °C in r²SCAN and RPBE, though not in PBEsol, so the real crystal may never be dilute in its defects."}, "defects": [{"defect": "N between the sites", "the added resistivity in the dilute limit, in µΩ·cm per at.%, as a mean over directions": {"r²SCAN": 20.6, "PBEsol": 19.0, "RPBE": 18.4, "LAK": 21.5}, "the methods' range, as % of their mean": 16, "that resistivity from the small cell, in r²SCAN": {"relaxed": 20.7}, "the relaxed defect, in r²SCAN": {"nearest atoms' distances from it, Å (and those of their sites in the perfect crystal)": ["2 Si at 1.67 (1.40)", "1 Ni at 1.84 (1.52)"], "largest move of a host atom, Å": 0.4, "swelling of the crystal at a fixed number of sites, Å³, from the stress": 12.2, "Bader charge, e": -2.08, "host atoms' median Bader charges, e": {"Ni": -0.98, "Si": 0.49}}, "search": {"starts": 4, "of which ended in this form": 2, "next lowest ends, in r²SCAN": [{"eV higher, in the large cell": 0.16, "nearest atoms": {"Si": 3, "Ni": 1}, "shortest distance, Å": 1.72}]}}, {"defect": "N bound to a vacancy on the Ni site", "the added resistivity in the dilute limit, in µΩ·cm per at.%, as a mean over directions": {"r²SCAN": 37.3, "PBEsol": 32.6, "RPBE": 29.9, "LAK": 39.4}, "the methods' range, as % of their mean": 27, "that resistivity from the small cell, in r²SCAN": {"relaxed": 39.9, "with the host's atoms left on their sites": 37.4}, "the relaxed defect, in r²SCAN": {"nearest atoms' distances from it, Å (and those of their sites in the perfect crystal)": ["1 Si at 1.72 (1.38)", "2 Si at 1.77 (1.98)"], "largest move of a host atom, Å": 0.4, "distance from the site's middle, Å": 1.33, "swelling of the crystal at a fixed number of sites, Å³, from the stress": 1.3, "Bader charge, e": -2.36, "host atoms' median Bader charges, e": {"Ni": -0.98, "Si": 0.49}}, "search": {"starts": 6, "of which ended in this form": 4, "next lowest ends, in r²SCAN": [{"eV higher, in the small cell": 0.25, "nearest atoms": {"Si": 3}, "shortest distance, Å": 1.69}]}}, {"defect": "N off the middle of the Si site", "the added resistivity in the dilute limit, in µΩ·cm per at.%, as a mean over directions": {"r²SCAN": 28.7, "PBEsol": 25.7, "RPBE": 24.0, "LAK": 29.9}, "the methods' range, as % of their mean": 22, "that resistivity from the small cell, in r²SCAN": {"relaxed": 28.6, "with the host's atoms left on their sites": 26.3}, "the relaxed defect, in r²SCAN": {"nearest atoms' distances from it, Å (and those of their sites in the perfect crystal)": ["1 Si at 1.72 (1.65)", "1 Si at 1.75 (2.57)", "1 Ni at 2.06 (2.06)", "1 Ni at 2.10 (1.89)"], "largest move of a host atom, Å": 0.86, "distance from the site's middle, Å": 1.21, "swelling of the crystal at a fixed number of sites, Å³, from the stress": -1.1, "Bader charge, e": -1.98, "host atoms' median Bader charges, e": {"Ni": -0.98, "Si": 0.49}}, "search": {"starts": 6, "of which ended in this form": 4, "next lowest ends, in r²SCAN": [{"eV higher, in the small cell": 1.72, "nearest atoms": {"Si": 1, "Ni": 3}, "shortest distance, Å": 1.68}]}, "doubts": ["Some of these results are doubtful; see the notes after them."], "notes_on_the_results": {"doubts": ["A host atom has moved 0.86 Å from its site, so the name says only how the defect began, and the method is less reliable for it.", "In r²SCAN it's only metastable, since the same atoms are 0.31 eV lower as a pair: N in a hole 2.3 Å from a vacancy on the Si site."]}}], "lower pairs": [{"defect": "N in a hole 2.3 Å from a vacancy on the Si site", "the added resistivity in the dilute limit, in µΩ·cm per at.%, as a mean over directions": {"r²SCAN": 37.3, "PBEsol": 33.0, "RPBE": 31.5, "LAK": 39.6}, "the methods' range, as % of their mean": 23, "its energy less that of N off the middle of the Si site, which has the same atoms, eV": {"r²SCAN": -0.31, "PBEsol": -0.21, "RPBE": -0.25}, "that resistivity from the small cell, in r²SCAN": {"relaxed": 38.0}, "the relaxed defect, in r²SCAN": {"nearest atoms' distances from it, Å (and those of their sites in the perfect crystal)": ["1 Si at 1.74 (1.67)", "1 Si at 1.75 (1.57)", "1 Si at 1.87 (2.20)", "1 Ni at 1.90 (1.44)"], "largest move of a host atom, Å": 0.47, "distance from the site's middle, Å": 2.28, "swelling of the crystal at a fixed number of sites, Å³, from the stress": 2.4, "Bader charge, e": -2.26, "host atoms' median Bader charges, e": {"Ni": -0.99, "Si": 0.49}}, "search": {"starts": 8, "of which ended in this form": 1, "next lowest ends, in r²SCAN": [{"eV higher, in the large cell": 0.04, "nearest atoms": {"Si": 3}, "shortest distance, Å": 1.71}, {"eV higher, in the large cell": 0.29, "nearest atoms": {"Si": 2, "Ni": 2}, "shortest distance, Å": 1.72}]}}], "where it sits": {"about": "Each place's energy over the lowest one's, in eV, with any host atom that it replaces returned to the crystal. Vibrations are left out, and this doesn't say how much dissolves. The energies depend on the host's chemical potentials, and are given at the two outer bounds, where one of its own point defects costs nothing. A compound that forms a second phase first can stop an eV or more short of either. A functional is left out if those defects lack it, or if in it they would form by themselves. A place that is lowest at both bounds is lowest at any composition, and otherwise these don't settle it.", "at the bound that is rich in Ni": {"between the sites": {"r²SCAN": 0.0, "PBEsol": 0.0, "RPBE": 0.0}, "bound to a vacancy on the Ni site": {"r²SCAN": 0.31, "PBEsol": 0.27, "RPBE": 0.34}, "off the middle of the Si site": {"r²SCAN": 0.35, "PBEsol": 0.48, "RPBE": 0.44}, "in a hole 2.3 Å from a vacancy on the Si site": {"r²SCAN": 0.04, "PBEsol": 0.27, "RPBE": 0.19}}, "at the bound that is rich in Si": {"between the sites": {"r²SCAN": 1.19, "PBEsol": 1.15, "RPBE": 0.97}, "bound to a vacancy on the Ni site": {"r²SCAN": 0.0, "PBEsol": 0.0, "RPBE": 0.0}, "off the middle of the Si site": {"r²SCAN": 2.28, "PBEsol": 2.34, "RPBE": 2.07}, "in a hole 2.3 Å from a vacancy on the Si site": {"r²SCAN": 1.98, "PBEsol": 2.13, "RPBE": 1.82}}, "halfway between those": {"between the sites": {"r²SCAN": 0.44, "PBEsol": 0.44, "RPBE": 0.32}, "bound to a vacancy on the Ni site": {"r²SCAN": 0.0, "PBEsol": 0.0, "RPBE": 0.0}, "off the middle of the Si site": {"r²SCAN": 1.16, "PBEsol": 1.27, "RPBE": 1.08}, "in a hole 2.3 Å from a vacancy on the Si site": {"r²SCAN": 0.85, "PBEsol": 1.06, "RPBE": 0.83}}}, "series": ["The resistivity of N between the sites in conductors for wiring", "The resistivity of foreign atoms between the sites of NiSi2", "The resistivity of N in place of an atom in conductors for wiring", "The resistivity of foreign atoms on the Ni site of NiSi2", "The resistivity of foreign atoms on the Si site of NiSi2", "The resistivity of N paired with a vacancy or a displaced atom in conductors for wiring"], "structures, in r²SCAN": {"crystal": {"primitive vectors, Å": [[0.0, 2.6932, 2.6932], [2.6932, 0.0, 2.6932], [2.6932, 2.6932, 0.0]], "atoms, Å": ["Ni 0 0 0", "Si 1.3466 1.3466 1.3466", "Si 4.0397 4.0397 4.0397"], "supercell, in primitive vectors": [[4, 0, 0], [0, 4, 0], [0, 0, 4]]}, "N between the sites": {"place in the crystal, Å": [1.074, 1.071, 0.0], "nearest atoms, from there": ["N 0 0 0", "Si 0.535 0.538 1.486", "Si 0.535 0.538 -1.486", "Ni -1.306 -1.303 0", "Ni 1.864 1.868 0", "Si 0.204 -2.465 -1.374", "Si 0.204 -2.465 1.374", "Si -2.469 0.208 -1.374", "Si -2.469 0.208 1.374", "Ni 1.604 -1.063 2.688", "Ni 1.604 -1.063 -2.688", "Ni -1.066 1.607 -2.687", "Ni -1.066 1.607 2.687", "Si 3.019 0.328 1.35", "Si 3.019 0.328 -1.35", "Si 0.325 3.022 1.35", "Si 0.325 3.022 -1.35", "Si -2.498 -2.495 1.422", "Si -2.498 -2.495 -1.422", "Si 2.945 -2.397 -1.33", "Si 2.945 -2.397 1.33", "Si -2.401 2.948 -1.33", "Si -2.401 2.948 1.33", "Si 0.262 0.266 4.062", "Si 0.262 0.266 -4.062", "Ni 1.603 -3.762 0", "Ni -3.766 1.607 0"]}, "N bound to a vacancy on the Ni site": {"place in the crystal, Å": [0.0, 0.0, 0.0], "nearest atoms, from there": ["N 0.373 1.217 0.373", "Si -1.301 -1.184 -1.301", "Si -1.184 1.41 1.202", "Si 1.202 1.41 -1.184", "Si -1.24 -1.336 1.289", "Si 1.289 -1.336 -1.24", "Si 1.294 -1.392 1.294", "Si -1.5 1.258 -1.5", "Si 1.556 1.62 1.556", "Ni -2.577 0.044 2.604", "Ni 2.604 0.044 -2.577", "Ni 2.653 -0.024 2.653", "Ni -2.654 -2.659 -0.029", "Ni -0.055 2.643 -2.669", "Ni -2.669 2.643 -0.055", "Ni -0.029 -2.659 -2.654", "Ni 0.001 -2.757 2.738", "Ni 2.738 -2.757 0.001", "Ni 2.816 2.799 0.035", "Ni 0.035 2.799 2.816", "Ni -2.827 -0.039 -2.827", "Si -3.994 -1.32 1.326", "Si 1.326 -1.32 -3.994", "Si 1.348 4 -1.329", "Si -1.329 4 1.348"]}, "N off the middle of the Si site": {"place in the crystal, Å": [1.347, 1.347, 1.347], "nearest atoms, from there": ["N -0.265 0.392 -1.117", "Si -0.294 1.938 -0.292", "Ni -1.406 -1.318 -1.3", "Ni 1.406 -1.384 1.367", "Ni -1.48 1.368 1.498", "Ni 1.565 1.378 -1.437", "Si -0.009 -0.007 2.609", "Si 0.005 -2.632 0.014", "Si 2.709 -0.016 -0.003", "Si -2.738 -0.008 0.081", "Si -0.032 0.068 -2.788", "Si -0.019 -2.651 -2.642", "Si 0.01 -2.665 2.67", "Si 2.674 0.008 2.667", "Si -2.691 -2.655 0.04", "Si -0.015 2.698 2.651", "Si 2.647 2.706 0.037", "Si 2.698 -2.684 -0.006", "Si -2.724 2.669 0.033", "Si -2.723 0.005 -2.722", "Si -2.725 -0.033 2.741", "Si 2.773 -0.026 -2.713", "Si 0.087 2.723 -2.766", "Ni -1.324 3.914 -1.36", "Ni 1.322 -1.312 -3.999", "Ni 1.34 1.344 4.033", "Ni -1.353 -4.035 1.355"]}, "N in a hole 2.3 Å from a vacancy on the Si site": {"place of the site that lost its atom, Å": [1.347, 1.347, 1.347], "nearest atoms, from there": ["N -1.791 -1.411 0.023", "Si -0.179 -2.356 0.046", "Ni 1.375 -1.378 1.38", "Ni 1.404 1.424 -1.419", "Ni -1.411 1.465 1.472", "Si -0.008 2.581 0.006", "Ni -1.218 -1.406 -1.791", "Si 2.581 0.006 -0.015", "Si -0.011 0.018 2.595", "Si -2.681 0.072 0.242", "Si 0.068 0.069 -2.741", "Si 2.665 0.004 2.658", "Si 2.64 -2.693 -0.01", "Si -0.004 -2.679 2.681", "Si -2.662 2.7 0.017", "Si 2.678 0.004 -2.69", "Si 2.682 2.692 -0.014", "Si 0.005 2.699 -2.7", "Si 0.011 2.702 2.707", "Si -2.651 0 -2.781", "Si -2.719 0.032 2.748", "Si 0.106 -2.784 -2.769", "Si -2.863 -2.78 0.244", "Ni -3.959 1.262 -1.307", "Ni 4.026 -1.347 -1.352", "Ni 4.034 1.356 1.336", "Ni 1.347 4.035 1.344", "Ni -1.341 -4.059 1.353", "Ni -4.191 -1.339 1.509", "Si -2.722 -2.702 2.746", "Si -2.701 -2.722 -2.796"]}}, "run_times": ["r²SCAN relaxation of the perfect crystal in our DFT code (3 atoms): 9 s on 8 vCPUs (AMD EPYC).", "r²SCAN relaxations from several starts, without symmetry, in our DFT code, 5 runs (81 to 82 atoms): 347 to 1,775 s each on 16 vCPUs (AMD EPYC, Intel Xeon).", "r²SCAN relaxation in our DFT code, 6 runs (192 to 193 atoms): 283 to 1,121 s each on 16 vCPUs (AMD EPYC, Intel Xeon).", "r²SCAN search for lower electronic states in our DFT code, 4 runs (81 to 82 atoms): 449 to 686 s each on 16 vCPUs (AMD EPYC).", "PBEsol stresses of the perfect crystal, for its volume, in our DFT code (3 atoms): 7 s on 8 vCPUs (AMD EPYC).", "PBEsol search for lower electronic states in our DFT code, 4 runs (81 to 82 atoms): 402 to 737 s each on 16 vCPUs (AMD EPYC, Intel Xeon).", "RPBE stresses of the perfect crystal, for its volume, in our DFT code (3 atoms): 7 s on 8 vCPUs (AMD EPYC).", "RPBE search for lower electronic states in our DFT code, 4 runs (81 to 82 atoms): 358 to 598 s each on 16 vCPUs (AMD EPYC, Intel Xeon).", "r²SCAN residual resistivity in our DFT code, 10 runs (81 to 193 atoms): 153 to 761 s each on 16 vCPUs (AMD EPYC).", "PBEsol residual resistivity in our DFT code, 4 runs (192 to 193 atoms): 295 to 750 s each on 16 vCPUs (AMD EPYC, Intel Xeon).", "RPBE residual resistivity in our DFT code, 4 runs (192 to 193 atoms): 303 to 454 s each on 16 vCPUs (AMD EPYC, Intel Xeon).", "LAK stresses of the perfect crystal, for its volume, in our DFT code (3 atoms): 10 s on 8 vCPUs (AMD EPYC).", "LAK residual resistivity in our DFT code, 4 runs (192 to 193 atoms): 416 to 943 s each on 16 vCPUs (AMD EPYC, Intel Xeon).", "r²SCAN single point on the perfect supercell in our DFT code, 2 runs (81 to 192 atoms): 11 to 22 s each on 16 vCPUs (AMD EPYC).", "PBEsol single point on the perfect supercell in our DFT code (192 atoms): 18 s on 16 vCPUs (AMD EPYC).", "RPBE single point on the perfect supercell in our DFT code (192 atoms): 20 s on 16 vCPUs (AMD EPYC).", "r²SCAN stresses of the perfect crystal, for its volume, in our DFT code (3 atoms): 10 s on 8 vCPUs (AMD EPYC)."]}